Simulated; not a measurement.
{"reaction": "W(CO)5(PF3) → W(CO)4(PF3) + CO", "what": "Loss of CO from pentacarbonyl(trifluorophosphine)tungsten as a neutral molecule, in the gas", "ligands": {"CO": "carbonyl", "PF3": "trifluorophosphine"}, "about": "Each species is calculated as one uncharged molecule in vacuum, in its lowest form found, whatever its form in a real solid, liquid or vapour. Molecules are chosen to fill series, and some have never been made.", "series": ["Loss of CO from M(CO)5(PF3) as a neutral molecule, in the gas", "Loss of CO from W(CO)5Z (Z neutral) as a neutral molecule, in the gas"], "method": {"program": "The DFT code, in Gaussian basis sets, with all electrons and scalar relativity (X2C).", "structures": "Shapes, conformers and spins were searched with the learned potential OrbMol-v2. The lowest few of each spin were then relaxed in PBE0-D3(BJ), which also gave the harmonic vibrations. That used x2c-TZVPPall on C and H, and the energies' basis on other atoms.", "energies": "Single points on those structures, each with a search for lower electronic states, in x2c-TZVPPall (quadruple zeta from K on) with added diffuse functions, and with no counterpoise correction. Open shells are unrestricted, and so is a singlet where that lowers it. Each species has the spin that is lowest in ωB97M-V, which is the main method. ωB97M(2) is a double hybrid. Its second-order term can fail badly for a partly filled d shell, above all in the first row.", "CCSD(T)": "On restricted Hartree–Fock orbitals, in x2c-TZVPPall, plus MP2's change on going to x2c-QZVPPall with added diffuse functions. Hf to Hg instead have cc-pwCVTZ-PP and cc-pwCVQZ-PP, with core potentials. The valence is correlated, with any shells just under it, and the rest is frozen. It isn't extrapolated to a complete basis.", "thermal_terms": "An ideal gas at 1 bar, of rigid rotors with PBE0-D3(BJ)'s unscaled harmonic vibrations. The entropy of modes under about 100 cm⁻¹ is damped by Grimme's formula. Only one conformer counts, so entropies and free energies of floppy molecules are rough. All the methods share these terms, and the spin–orbit shift.", "charges_and_bond_orders": "Intrinsic charges and spin populations come from the DFT code's own form of intrinsic atomic orbitals, and bond orders are Wiberg–Mayer indices in similar orbitals.", "spin_orbit_coupling": "Its shift is that of self-consistent two-component PBE0, in a triple-zeta basis with spin–orbit core potentials on heavy atoms. A light degenerate radical has its first-order lowering instead, and a free F, Cl or Br atom has its hydride's shift plus that lowering (an atom's from the DFT code's built-in PBE atom)."}, "check_against_measurements": "On 25 measured binding enthalpies of neutral ligands (mostly CO on transition metals, and amines and ethers on group 13), ωB97M-V is off by a mean of 13 kJ/mol (12%), and misses the marks that were set beforehand. Its changes between like molecules are 52% off, and 23 of the 27 clear ones have the right sign. The other methods' mean errors are PBE0-D3(BJ) 14% (a miss), r²SCAN-D4 17% (a miss), ωB97M(2) 27% (a miss), CCSD(T) 9.9% on 18. CCSD(T)'s leaves out 2 cases with a free Cu atom or opposed spins, withheld by a rule made after this check showed that such values can be far off.", "check_of_the_search": "Of 139 random reactions that were searched again, with 2.5 times the effort and other random starts, 0 of 263 species and 2 of 32 saddles came out over 4 kJ/mol lower. The largest fall in a barrier was 41 kJ/mol (13%). The reaction enthalpies moved by a mean of 0.1 kJ/mol (0.04%). That leaves out 1 whose repeat hadn't ended.", "products_less_reactants": {"enthalpy_at_298_K_kJ_per_mol": {"ωB97M-V": 187.6, "PBE0-D3(BJ)": 203.5, "r²SCAN-D4": 204.4, "ωB97M(2)": 198.9, "CCSD(T)": 186.5}, "agreement": "The 5 values agree on its sign. They span 18 kJ/mol, or 10% of ωB97M-V's.", "its_parts_kJ_per_mol": {"ωB97M-V electronic energy": 195.1, "spin–orbit shift": -1.2, "PBE0-D3(BJ) zero-point energy": -8.5, "heating to 298 K": 2.2}, "PBE0-D3(BJ)_entropy_at_298_K_J_per_mol_K": 161, "ωB97M-V_Gibbs_energy_at_1_bar_kJ_per_mol": {"298 K": 140, "500 K": 106, "700 K": 72}, "D3(BJ)_dispersion's_part_of_PBE0's_value_kJ_per_mol": 11.1}, "the_broken_bond_in_PBE0-D3(BJ)": {"ligand": "CO", "distances_Å": {"W–C": 2.046}, "bond_order": 0.83, "relaxed_force_constant_N_per_m": 245, "ligand's_intrinsic_charge_e": -0.04, "ligand's_Bader_charge_e": -0.26, "electronic_energy_to_part_the_unrelaxed_fragments_kJ_per_mol": 226, "their_relaxation_afterwards_kJ_per_mol": {"the rest": -14, "the ligand": -1}}, "ceilings_on_the_rate": {"method": "A rough ceiling, as no path was searched: the equilibrium constant, times the rate at which the two products would rejoin if every collision of hard spheres 5 Å across did so, and at most kT/h. A barrier to rejoining, a change of spin or the need to line up makes the real rate lower, perhaps by powers of ten. It's the forward rate alone, in the high-pressure limit, so a small molecule at a reactor's pressure can be far slower, and a surface far faster. The rates aren't checked against measurements, and an error of 10 kJ/mol changes one 8-fold at 300 °C. The methods share their entropies, whose error can be tenfold too, and isn't in the spread.", "200 °C": {"log10_of_the_rate_per_s": {"ωB97M-V": -2.3, "PBE0-D3(BJ)": -4.1, "r²SCAN-D4": -4.2, "ωB97M(2)": -3.6, "CCSD(T)": -2.2}, "spread_across_methods_in_powers_of_ten": 2.0, "in_ωB97M-V": {"set_by": "the products' parting", "ΔH_kJ_per_mol": 186, "log10_of_the_prefactor_of_exp(−ΔH/RT)_per_s": 18.3}}, "300 °C": {"log10_of_the_rate_per_s": {"ωB97M-V": 1.3, "PBE0-D3(BJ)": -0.2, "r²SCAN-D4": -0.2, "ωB97M(2)": 0.3, "CCSD(T)": 1.4}, "spread_across_methods_in_powers_of_ten": 1.6, "in_ωB97M-V": {"set_by": "the products' parting", "ΔH_kJ_per_mol": 185, "log10_of_the_prefactor_of_exp(−ΔH/RT)_per_s": 18.2}}, "400 °C": {"log10_of_the_rate_per_s": {"ωB97M-V": 3.8, "PBE0-D3(BJ)": 2.6, "r²SCAN-D4": 2.5, "ωB97M(2)": 2.9, "CCSD(T)": 3.9}, "spread_across_methods_in_powers_of_ten": 1.4, "in_ωB97M-V": {"set_by": "the products' parting", "ΔH_kJ_per_mol": 184, "log10_of_the_prefactor_of_exp(−ΔH/RT)_per_s": 18.1}}}, "species": [{"species": "W(CO)5(PF3)", "name": "pentacarbonyl(trifluorophosphine)tungsten", "formula": "C5F3O5PW", "spin": "singlet", "spins_tried": ["singlet", "triplet", "quintet"], "starts_relaxed": {"by the learned potential": 28, "by DFT, until clearly higher": 3}, "in_PBE0-D3(BJ)": {"bonds_to_the_centre": [{"ligand": "CO", "count": 4, "distances_Å": {"W–C": 2.043}, "bond_order": 0.84, "relaxed_force_constant_N_per_m": 249, "ligand's_intrinsic_charge_e": -0.05}, {"ligand": "CO", "count": 1, "distances_Å": {"W–C": 2.033}, "bond_order": 0.84, "relaxed_force_constant_N_per_m": 254, "ligand's_intrinsic_charge_e": -0.02}, {"ligand": "PF3", "count": 1, "distances_Å": {"W–P": 2.37}, "bond_order": 0.66, "relaxed_force_constant_N_per_m": 189, "ligand's_intrinsic_charge_e": 0.16}], "angles_degrees": {"C–W–C": [90, 180], "C–W–P": [89, 90, 91, 179]}, "centre's_charge_e": {"intrinsic": 0.04, "Bader": 1.41}, "dipole_moment_D": 0.07, "highest_filled_level_eV": -7.3, "orbital_gap_eV": 5.3, "zero_point_energy_kJ_per_mol": 138.0, "entropy_at_298_K_J_per_mol_K": 547, "strongest_harmonic_infrared_bands_[cm⁻¹,km/mol]": [[885, 568], [895, 231], [2088, 4266], [2106, 888], [2199, 161]], "atoms_Å": "W 0.000 0.000 0.000; C 1.548 1.303 0.281; O 2.411 2.028 0.438; C 0.828 -1.279 1.346; O 1.294 -1.994 2.099; C -1.550 -1.305 -0.281; O -2.413 -2.029 -0.438; C 1.039 -0.910 -1.506; O 1.617 -1.418 -2.345; C -1.041 0.910 1.506; O -1.621 1.417 2.344; F -1.455 2.893 -1.088; P -0.940 1.503 -1.572; F -0.060 2.002 -2.758; F -2.195 1.084 -2.397"}}, {"species": "W(CO)4(PF3)", "name": "tetracarbonyl(trifluorophosphine)tungsten", "formula": "C4F3O4PW", "spin": "singlet", "spins_tried": ["singlet", "triplet", "quintet"], "starts_relaxed": {"by the learned potential": 42, "by DFT, until clearly higher": 11}, "in_PBE0-D3(BJ)": {"bonds_to_the_centre": [{"ligand": "CO", "count": 3, "distances_Å": {"W–C": 2.027}, "bond_order": 0.88, "relaxed_force_constant_N_per_m": 248, "ligand's_intrinsic_charge_e": -0.03}, {"ligand": "CO", "count": 1, "distances_Å": {"W–C": 1.927}, "bond_order": 1.31, "relaxed_force_constant_N_per_m": 389, "ligand's_intrinsic_charge_e": -0.07}, {"ligand": "PF3", "count": 1, "distances_Å": {"W–P": 2.361}, "bond_order": 0.69, "relaxed_force_constant_N_per_m": 184, "ligand's_intrinsic_charge_e": 0.15}], "angles_degrees": {"C–W–C": [89, 90, 179], "C–W–P": [88, 90, 177]}, "centre's_charge_e": {"intrinsic": 0.07, "Bader": 1.33}, "dipole_moment_D": 2.76, "highest_filled_level_eV": -7.05, "orbital_gap_eV": 3.51, "zero_point_energy_kJ_per_mol": 116.1, "entropy_at_298_K_J_per_mol_K": 510, "strongest_harmonic_infrared_bands_[cm⁻¹,km/mol]": [[874, 460], [894, 417], [2038, 1032], [2071, 2332], [2093, 840]], "atoms_Å": "W 0.000 0.000 0.000; C -0.021 2.027 0.005; O -0.098 3.163 0.016; C 0.273 -0.010 2.019; O 0.379 -0.019 3.153; C -1.908 0.021 0.268; O -3.046 0.044 0.428; C -0.295 -0.008 -2.016; O -0.507 -0.016 -3.136; F 1.172 -3.236 -0.172; P -0.111 -2.358 0.013; F -0.673 -3.068 1.281; F -1.008 -3.066 -1.046"}}, {"species": "CO", "name": "carbon monoxide", "formula": "CO", "smiles": "[C-]#[O+]", "spin": "singlet"}], "run_times": ["search over shapes, conformers and spins, with the learned potential OrbMol-v2, 3 runs (2 to 15 atoms): 11 to 151 s each on 4 vCPUs (AMD EPYC, Intel Xeon).", "PBE0-D3(BJ) relaxations and vibrations, in the DFT code, 2 runs (13 to 15 atoms): 4,335 to 6,586 s each on 8 vCPUs (AMD EPYC).", "single points in four functionals, with PBE0's charges and bond orders, in the DFT code, 2 runs (13 to 15 atoms): 314 to 613 s each on 8 vCPUs (AMD EPYC).", "PBE0-D3(BJ) relaxations and vibrations, in the DFT code (2 atoms): 6 s on 4 vCPUs (AMD EPYC).", "single points in four functionals, with PBE0's charges and bond orders, in the DFT code (2 atoms): 9 s on 4 vCPUs (AMD EPYC).", "PBE0 single points without and with spin–orbit coupling, in the DFT code, 2 runs (13 to 15 atoms): 31 to 39 s each on 8 vCPUs (AMD EPYC).", "CCSD(T) in a triple-zeta basis, and MP2 in a quadruple-zeta one, in the DFT code, 2 runs (13 to 15 atoms): 35 to 45 s each on one H200.", "PBE0 single points without and with spin–orbit coupling, in the DFT code (2 atoms): 3 s on 4 vCPUs (AMD EPYC).", "CCSD(T) in a triple-zeta basis, and MP2 in a quadruple-zeta one, in the DFT code (2 atoms): 3 s on 4 vCPUs (AMD EPYC).", "PBE0-D3(BJ) single points of the two unrelaxed fragments, in the DFT code (13 atoms): 73 s on 8 vCPUs (AMD EPYC)."]}